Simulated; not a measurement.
{"formula": "C14H14Cl2N4Zn", "space_group": "P2_1", "property": "band gap", "method": {"name": "HSE06, without phonons or spin–orbit coupling, but for the values that name the coupling", "program": "dft", "known_error": "In our tests on ten ionic halides to which it gave 4 to 6 eV, HSE06 was 1.1 to 2.6 eV narrower than the measured band gap."}, "notes": ["HSE06's band edges were sought on its k-mesh, at points where the ground state's bands lie at or near their edges, and where its own levels pointed to a narrower gap. So a place that symmetry doesn't fix is usually taken from those bands, and is only rough.", "Coordinates of k are in the reciprocal axes of the conventional cell."], "structure": {"cell": {"a": 7.494, "b": 10.89, "c": 8.915, "beta": 96.53}, "sites": [["Zn", "2a", 0.1918, -0.0004, 0.2996], ["C", "2a", 0.0547, 0.279, 0.7532], ["C", "2a", 0.1445, 0.4775, 0.231], ["C", "2a", 0.1459, 0.5524, 0.9638], ["C", "2a", 0.1966, 0.489, 0.3849], ["C", "2a", 0.1981, 0.2351, 0.8521], ["C", "2a", 0.2101, 0.5586, 0.1296], ["C", "2a", 0.2469, 0.3323, 0.9476], ["C", "2a", 0.2565, 0.9563, 0.6284], ["C", "2a", 0.3122, 0.5824, 0.439], ["C", "2a", 0.3273, 0.6519, 0.1844], ["C", "2a", 0.3567, 0.8917, 0.7437], ["C", "2a", 0.3773, 0.6649, 0.3389], ["C", "2a", 0.4642, 0.814, 0.6701], ["C", "2a", 0.4993, 0.7681, 0.3993], ["N", "2a", 0.0173, 0.3952, 0.7871], ["N", "2a", 0.1361, 0.4266, 0.9069], ["N", "2a", 0.2977, 0.9198, 0.4933], ["N", "2a", 0.4265, 0.8333, 0.521], ["H", "2a", 0.0234, 0.7336, 0.3399], ["H", "2a", 0.0103, 0.5907, 0.9422], ["H", "2a", 0.0536, 0.404, 0.1908], ["H", "2a", 0.1459, 0.4246, 0.4624], ["H", "2a", 0.1576, 0.0275, 0.6334], ["H", "2a", 0.2329, 0.6058, 0.898], ["H", "2a", 0.2588, 0.1453, 0.8568], ["H", "2a", 0.3498, 0.5916, 0.5597], ["H", "2a", 0.353, 0.9025, 0.8636], ["H", "2a", 0.3508, 0.3415, 0.0406], ["H", "2a", 0.3772, 0.7167, 0.1064], ["H", "2a", 0.3694, 0.2335, 0.5529], ["H", "2a", 0.4352, 0.2473, 0.2887], ["H", "2a", 0.4805, 0.3343, 0.689], ["Cl", "2a", 0.0778, 0.1775, 0.3696], ["Cl", "2a", 0.3943, 0.0206, 0.1349]], "relaxed_in": "r²SCAN+rVV10", "starting_structure": "a measured one from the Crystallography Open Database"}, "values": {"band_gap_eV": 5.28, "gap_type": "indirect, but nearly direct", "valence_top_at": "near k = (0.38, 0, −0.3)", "conduction_bottom_at": "zone-boundary point k = (0.5, 0, −0.5)", "least_direct_gap_eV": 5.29, "least_direct_gap_at": "zone-boundary point k = (0.5, 0, −0.5)", "band_gap_with_spin_orbit_eV": 5.27}, "ground_state": {"method": "r²SCAN+rVV10", "program": "dft", "energy_above_hull_meV_per_atom": 222, "band_gap_eV": 4.45, "magnetic_order": "none"}, "notes_on_the_results": {"notes": ["At their nearest, the two edges' k-points lie 0.16 Å⁻¹ apart.", "The gap with spin–orbit coupling is HSE06's, less the 0.01 eV that the coupling takes from the gap in r²SCAN on this structure."]}, "run_times": {"this_property": ["HSE06 single point with band energies (70 atoms, 8 k-points, bands at 6 k-points): 84 s on 32 vCPUs (AMD EPYC).", "r²SCAN single point, 2 runs (70 atoms): 16 s (16 k-points) and 32 s (60 k-points) on 16 vCPUs (AMD EPYC).", "r²SCAN single point with band energies, 3 runs (70 atoms, 16 k-points): from 22 s (bands at 17 k-points) to 91 s (bands at 68 k-points) on 16 vCPUs (AMD EPYC), summing to 2.5 min.", "r²SCAN+SOC single point with band energies (70 atoms, 16 k-points, with a search for the band edges over many further k-points): 3.7 min on 16 vCPUs (AMD EPYC).", "Together these used 2.6 vCPU-hours.", "Of these, the runs added for a study of the band edges with spin–orbit coupling (methods run: r²SCAN, r²SCAN+SOC) used 1.8 vCPU-hours.", "A calculation may also rest on runs that weren't added for it."]}}